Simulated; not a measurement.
{"formula": "MnPd4Pt2", "space_group": "P1", "property": "altermagnetism and spin splitting", "method": {"name": "r²SCAN", "program": "dft", "known_error": "Its classing of a given order agreed with a second analysis for all 137 antiferromagnets in our tests, so it is as sure as the calculated order and structure."}, "notes": ["The values leave out spin–orbit coupling.", "The remaining notes are on the crystal's structure and ground state.", "r²SCAN can give a metal moments that are too large, or that the real one lacks, and can choose the wrong order."], "values": {"is_altermagnet": false, "largest_spin_moment_within_a_sphere_μB": 4.19}, "structure": {"cell": {"a": 5.324, "b": 6.594, "c": 7.192, "alpha": 63.71, "beta": 69.78, "gamma": 74.31}, "sites": [["Mn", "1a", 0, 0, 0], ["Mn", "1a", 0.3846, 0.5288, 0.5972], ["Pd", "1a", 0.1487, 0.5743, 0.2875], ["Pd", "1a", 0.2406, 0.9544, 0.3078], ["Pd", "1a", 0.2936, 0.1395, 0.5748], ["Pd", "1a", 0.5165, 0.099, 0.8842], ["Pd", "1a", 0.717, 0.8617, 0.4228], ["Pd", "1a", 0.8087, 0.2422, 0.4557], ["Pd", "1a", 0.8705, 0.4276, 0.7097], ["Pd", "1a", 0.9525, 0.8166, 0.7353], ["Pt", "1a", 0.094, 0.3881, 0.022], ["Pt", "1a", 0.4277, 0.7136, 0.8606], ["Pt", "1a", 0.5803, 0.2888, 0.1356], ["Pt", "1a", 0.6694, 0.6651, 0.1731]], "relaxed_in": "r²SCAN", "starting_structure": "a calculated one from the Alexandria database"}, "ground_state": {"method": "r²SCAN", "program": "dft", "energy_above_hull_meV_per_atom": 54, "magnetic_order": "antiferromagnetic"}, "notes_on_the_results": {"notes": ["In the calculated order, spins are parallel out to 3.94 Å, and opposed in 2/3 of the Mn1–Mn2 pairs at 4.77 Å and in all at 4.81 Å. An element's sites are numbered as they come in the structure. The real crystal's pattern can be another.", "It isn't an altermagnet, since a translation takes one spin's atoms to the other's, which makes the two spins' bands the same at every k-point. None of the orders that were searched is one."]}}